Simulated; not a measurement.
{"formula": "RbCuCl3", "space_group": "Pbcn", "property": "magnetic ordering temperature, exchange couplings and magnons", "method": {"name": "r²SCAN+U+rVV10 (U = 3 eV on Cu) fit to collinear orders' energies, with a classical Monte Carlo", "program": "The DFT code and UppASD 6.0.2", "known_error": "Our tests had too few crystals with such spins to give its error."}, "notes": ["These values belong to the calculated collinear order, which may well not be the real one, and another order would have others.", "The couplings are from the energies of collinear orders, with the relaxed crystal held. 14 runs were made, in cells of up to 40 atoms. The k-meshes have 12 to 24 points.", "The Curie–Weiss temperature is much rougher than an ordering temperature, and can have the wrong sign where couplings compete.", "With the same couplings, quantum spins S would have mean-field and Curie–Weiss temperatures (S + 1)/S times as large as these classical ones.", "With a U the couplings and magnons may still be too strong. Classical spins order too low, which can hide that in the temperature.", "The remaining notes are on the crystal's structure and ground state.", "In our tests on five chlorides and bromides, the gap in r²SCAN with a U was up to 1.5 eV too narrow.", "r²SCAN+U+rVV10 can choose the wrong magnetic order, or give one to a crystal that really has none."], "caution": "Some of these results are doubtful; see the notes after them.", "structure": {"cell": {"a": 6.929, "b": 11.72, "c": 6.082}, "sites": [["Rb", "4c", 0, 0.3362, 0.25], ["Cu", "4a", 0, 0, 0], ["Cl", "4c", 0, 0.8468, 0.25], ["Cl", "8d", 0.2451, 0.0849, 0.1939]], "relaxed_in": "r²SCAN+U+rVV10 (U = 3 eV on Cu)", "starting_structure": "a calculated one from the Materials Project"}, "values": {"neel_temperature_K": null}, "ground_state": {"method": "r²SCAN+U+rVV10", "program": "dft", "energy_above_hull_meV_per_atom": 0, "magnetic_order": "antiferromagnetic"}, "notes_on_the_results": {"notes": ["The fit is too poor for any of the figures below to be given as a value. Such a misfit comes from couplings of more than two spins, from orbitals that are filled differently in different orders, or from longer couplings than could be fitted.", "They are fitted to E = −Σ J e·e over pairs of unit vectors, so a positive J favours parallel spins. There are 6 couplings, out to 7.5 Å, which take in those of longer bonds. Of the couplings, 3 are too small to tell from none, and taken as none. The fit misses the energies by 0.54 meV per spin, where those energies span 7.6 meV per spin. The spins are Cu 1.0 μB, by the orders' net moments.", "The chief couplings in meV, each with the first atom's number of such neighbours and how their spins lie: Cu–Cu +2.84 (2 at 3.04 Å, parallel), −0.38 (4 at 6.81 Å, half opposed), −0.57 (4 at 7.46 Å, half opposed).", "All of one atom's couplings add up to: Cu +5.69 meV. In such a sum each counts as positive where it favours this order. In the model, parallel spins lie 1.9 meV per spin above this order, with the structure held.", "Cooled in UppASD, the model ends in another collinear order, 1.9 meV per spin below this order. That gain is 40.0% of the cooled state's energy. In that state the Cu–Cu pairs at 6.81 Å that are parallel in this order have a mean cosine of −1.00, and the Cu–Cu pairs at 7.46 Å that are parallel in this order have a mean cosine of −1.00.", "In a classical Monte Carlo (UppASD) the cooled state orders at 25 K, against 37 K in mean field. That state isn't the collinear order that was calculated. The Curie–Weiss temperature is +7.3 K for these classical spins."]}, "run_times": {"this_property": ["r²SCAN+U+rVV10 single point, 13 runs (spin-polarised): from 7 s (20 atoms, 24 k-points) to 27 s (40 atoms, 12 k-points) on 16 vCPUs (AMD EPYC), summing to 4.2 min.", "r²SCAN+U+rVV10 single point (20 atoms, 24 k-points, spin-polarised): 31 s on 4 vCPUs (AMD EPYC).", "UppASD, classical Heisenberg Monte Carlo temperature scan with the model's ground state (8 spins and 40 couplings per cell, supercells of some thousands of spins): 30 s on 16 vCPUs (AMD EPYC).", "Together these used 76 vCPU-minutes."]}}